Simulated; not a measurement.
{"formula": "Cu2GeS3", "space_group": "Cc", "property": "quasiparticle band gap", "method": {"name": "G₀W₀ from r²SCAN with the DFT code's correction for the incomplete basis, without phonons or spin–orbit coupling, but for the values that name the coupling", "program": "The DFT code, with the basis correction from", "known_error": "In our tests on 40 compounds of Cu, G₀W₀ from r²SCAN with the basis correction and the self-energy's diagonal alone missed 26 measured band gaps by 0.3 eV on average (by 14% in the median) and by 0.8 at worst, and was too wide in 6 and too narrow in 20. It lay from 0.19 eV below to 0.78 eV above the 14 measured optical gaps, which excitons can lower, and differed from them by 7% in the median. Spin–orbit coupling was included in those tests."}, "notes": ["For the gap with spin–orbit coupling, each band edge is moved as the coupling moves it in r²SCAN."], "values": {"band_gap_eV": 1.02, "gap_type": "direct", "valence_top_at": "Γ", "conduction_bottom_at": "Γ", "least_direct_gap_eV": 1.02, "numerical_error_eV": 0.25, "quasiparticle_weight_at_valence_top": 0.68, "quasiparticle_weight_at_conduction_bottom": 0.73, "gap_between_the_same_states_in_r²SCAN_eV": 0.43, "gap_between_the_same_states_with_bare_exchange_eV": 8.2, "band_gap_with_spin_orbit_eV": 1.02, "least_direct_gap_with_spin_orbit_eV": 1.02}, "measured": ["The measured band gap is 1.59 eV, at an unstated temperature, by exciton photoluminescence, on bulk crystals, taken here to be of the form with space group Cc (Aihara et al., Physica Status Solidi (b), 2017).", "A measured gap includes the effects of vibrations and of spin–orbit coupling, which usually narrow it, and an optical one is lower again by the exciton's binding. Where the gap is indirect, a value that isn't said to be direct or indirect may be the lowest direct gap.", "Measured: band gap 1.59 eV (exciton photoluminescence).", "Measured: band gap 1.65 eV (powder, 295 K, quantum-efficiency edge)."], "structure": {"cell": {"a": 6.423, "b": 11.211, "c": 6.443, "beta": 109.05}, "sites": [["Cu", "4a", 0, 0.0848, 0], ["Cu", "4a", 0.0043, 0.2521, 0.4993], ["Ge", "4a", 0.02, 0.4126, 0.0186], ["S", "4a", 0.3796, 0.0824, 0.1328], ["S", "4a", 0.3807, 0.2471, 0.6259], ["S", "4a", 0.384, 0.4155, 0.1243]], "relaxed_in": "r²SCAN", "starting_structure": "a calculated one from the Materials Project"}, "ground_state": {"method": "r²SCAN", "program": "dft", "energy_above_hull_meV_per_atom": 9, "band_gap_eV": 0.43, "magnetic_order": "none"}, "notes_on_the_results": {"notes": ["On 64 k-points, with the screening and the empty bands cut off at 100 eV, G₀W₀'s gap is an unconverged 0.69 eV between the final edge states. Extrapolating the mesh, from 27 and 64 points, changes that by +0.05 eV. The DFT code's own correction for the incomplete basis, taken from two further runs on that finer mesh, one without it and one with it and with the program's own choice of bands and screening cutoff, changes it by +0.28 eV. The numerical error is about ±0.25 eV, mostly from the basis. The basis's share of that error isn't measured for this crystal, but is taken as 40% of the correction, and at least 0.25 eV.", "The compact d levels of Cu converge very slowly with the basis in GW, so where they form a band edge, the gap rests on the DFT code's correction for that basis, and may be off by a few tenths of an eV.", "Spin–orbit coupling changes r²SCAN's gap by under 0.02 eV.", "As is usual, this G₀W₀ takes only the self-energy's diagonal, and linearises the quasiparticle equation. The weights Z are from the runs without the basis correction.", "The DFT code gives the quasiparticle levels and their correction for the basis, and our own scripts extrapolate them in k-points and interpolate them onto a denser mesh of k-points."]}, "run_times": {"this_property": ["G₀W₀@r²SCAN quasiparticle energies with their ground state (12 atoms, 3×3×3 k-mesh, 568 bands, 100 eV screening cutoff): 28 s on 16 vCPUs (Intel Xeon).", "G₀W₀@r²SCAN quasiparticle energies with their ground state (12 atoms, 4×4×4 k-mesh, 568 bands, 100 eV screening cutoff): 60 s on 60 vCPUs (AMD EPYC).", "r²SCAN single point with band energies, 2 runs (12 atoms, 108 k-points): 13 s (bands at 1 k-point) and 20 s (bands at 27 k-points) on 4 vCPUs (AMD EPYC).", "G₀W₀@r²SCAN quasiparticle energies without the basis correction, with their ground state (12 atoms, 4×4×4 k-mesh, 568 bands, 100 eV screening cutoff): 4.1 min on 4 vCPUs (Intel Xeon).", "G₀W₀@r²SCAN quasiparticle energies with the basis correction, with their ground state (12 atoms, 4×4×4 k-mesh, 365 bands, 100 eV screening cutoff): 7.5 min on 4 vCPUs (Intel Xeon).", "r²SCAN+SOC single point with band energies (12 atoms, 80 k-points, with a search for the band edges over many further k-points): 22 s on 16 vCPUs (AMD EPYC).", "Together these used 2.0 vCPU-hours."]}}